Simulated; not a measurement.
{"material": "CoAl(110) on NiGe(011) (MnP structure)", "family": "metal films on silicides and a germanide", "design": {"metal": "CoAl(110)", "substrate": "NiGe(011)"}, "interface": "CoAl(110) on NiGe(011) (MnP structure)", "metal_structure": "caesium chloride", "model": "A clean film on a clean face, at 0 K. It is strained to a common cell with at least six of its atoms to a layer, and never to a smaller one or a multiple of that, even where the two lattices match, so it usually meets the face at many different sites. The work of adhesion is the work to part them, or twice the metal's surface energy if that is less. The contact angle follows from it by the Young–Dupré equation.", "method": "r²SCAN+rVV10 with PAW at 450 eV, in the DFT code. The learned potential PET-MAD searched for the face's reconstruction and the film's placing, and DFT relaxed the lowest that it found, with the ceramic's lower half held and the film's outer layers rigid. There is no dipole correction. Each material's crystal and surface energy, and an insulator's band edges, were calculated once beforehand, and aren't among this design's timed runs.", "check_against_measurements": {"summary": "No measurement of wetting was found for these crystals, so the values are unchecked. On insulating oxides and halides, the same method's changes were 0.73 J/m² off, against 0.84 for predicting none.", "properties": {}}, "warnings": ["The film is perfectly ordered, and none of its elements is let gather at a face. Its contact angle is only formal."], "work_of_adhesion_J_per_m2": 2.57, "work_to_part_J_per_m2": 2.57, "work_to_part_before_sides_relax_J_per_m2": 3.31, "work_to_part_by_PET_MAD_J_per_m2": 2.1, "given_back_as_sides_relax_J_per_m2": {"film": 0.24, "ceramic": 0.49}, "contact_angle_degrees": 92, "metal_surface_energy_J_per_m2": 2.67, "ceramic_surface_energy_mean_of_both_faces_J_per_m2": 1.6, "first_layer_above_highest_ceramic_atom_angstrom": 1.82, "first_layer_to_nearest_ceramic_atom": {"Al–Ge": {"least_angstrom": 2.4, "mean_angstrom": 2.79, "film_atoms": 10, "film_atoms_near_the_least": 5, "near_means_within_angstrom": 0.35}, "Al–Ni": {"least_angstrom": 2.51, "mean_angstrom": 2.76, "film_atoms": 10, "film_atoms_near_the_least": 7, "near_means_within_angstrom": 0.35}, "Co–Ge": {"least_angstrom": 2.23, "mean_angstrom": 2.42, "film_atoms": 10, "film_atoms_near_the_least": 9, "near_means_within_angstrom": 0.35}, "Co–Ni": {"least_angstrom": 2.36, "mean_angstrom": 2.77, "film_atoms": 10, "film_atoms_near_the_least": 3, "near_means_within_angstrom": 0.35}}, "in_the_top_angstrom_of_a_cell_of_the_bare_face": "2 Ge and 2 Ni", "area_angstrom2": 106.9, "film_principal_strains": [0.0125, -0.0594], "angle_as_laid_between_film_shortest_in_plane_bond_and_face_shortest_repeat_degrees": 56.7, "k_mesh": [5, 2, 1], "crystals": ["NiGe is indexed in Pnma, with a = 5.301 Å, b = 3.433 Å, c = 5.782 Å, as DFT relaxed it. It started from the Crystallography Open Database's entry 9008935, which PET-MAD relaxed first.", "CoAl is indexed in Pm-3m, with a = 2.818 Å, as DFT relaxed it. It started from the Materials Project's entry mp-284, which PET-MAD relaxed first."], "structure_relaxed_by_PET_MAD": {"cell_angstrom": [[5.301, 0.0, 0.0], [0.0, 20.173, 0.0], [0.0, 0.0, 26.584]], "elements": ["Ge", "Ge", "Ge", "Ge", "Ge", "Ge", "Ni", "Ni", "Ni", "Ni", "Ni", "Ni", "Ni", "Ni", "Ni", "Ni", "Ni", "Ni", "Ge", "Ge", "Ge", "Ge", "Ge", "Ge", "Ge", "Ge", "Ge", "Ge", "Ge", "Ge", "Ni", "Ni", "Ni", "Ni", "Ni", "Ni", "Ni", "Ni", "Ni", "Ni", "Ni", "Ni", "Ge", "Ge", "Ge", "Ge", "Ge", "Ge", "Ge", "Ge", "Ge", "Ge", "Ge", "Ge", "Ni", "Ni", "Ni", "Ni", "Ni", "Ni", "Ni", "Ni", "Ni", "Ni", "Ni", "Ni", "Ge", "Ge", "Ge", "Ge", "Ge", "Ge", "Al", "Al", "Al", "Al", "Al", "Al", "Al", "Al", "Al", "Al", "Co", "Co", "Co", "Co", "Co", "Co", "Co", "Co", "Co", "Co", "Al", "Al", "Al", "Al", "Al", "Al", "Al", "Al", "Al", "Al", "Co", "Co", "Co", "Co", "Co", "Co", "Co", "Co", "Co", "Co", "Al", "Al", "Al", "Al", "Al", "Al", "Al", "Al", "Al", "Al", "Co", "Co", "Co", "Co", "Co", "Co", "Co", "Co", "Co", "Co", "Al", "Al", "Al", "Al", "Al", "Al", "Al", "Al", "Al", "Al", "Co", "Co", "Co", "Co", "Co", "Co", "Co", "Co", "Co", "Co"], "positions_angstrom": [[4.358, 6.198, 5.501], [4.358, 12.922, 5.501], [4.358, 19.646, 5.501], [3.594, 2.836, 5.5], [3.594, 9.56, 5.5], [3.594, 16.284, 5.5], [5.272, 1.479, 6.398], [5.272, 8.204, 6.398], [5.272, 14.928, 6.398], [2.68, 4.841, 6.398], [2.68, 11.566, 6.398], [2.68, 18.29, 6.398], [5.226, 4.187, 6.594], [5.226, 10.911, 6.594], [5.226, 17.635, 6.594], [2.724, 0.824, 6.593], [2.724, 7.549, 6.593], [2.724, 14.273, 6.593], [1.0, 6.178, 7.316], [1.0, 12.902, 7.316], [1.0, 19.626, 7.316], [1.65, 2.815, 7.316], [1.65, 9.54, 7.316], [1.65, 16.264, 7.316], [4.265, 1.02, 8.42], [4.265, 7.744, 8.42], [4.265, 14.469, 8.42], [3.685, 4.382, 8.421], [3.685, 11.106, 8.421], [3.685, 17.831, 8.421], [0.029, 2.991, 9.187], [0.029, 9.715, 9.187], [0.029, 16.44, 9.187], [2.622, 6.353, 9.187], [2.622, 13.078, 9.187], [2.622, 19.802, 9.187], [5.308, 5.823, 9.426], [5.283, 12.531, 9.545], [5.278, 19.286, 9.499], [2.642, 2.397, 9.446], [2.648, 9.155, 9.512], [2.662, 15.917, 9.548], [1.074, 1.028, 10.478], [1.055, 7.739, 10.457], [1.045, 14.49, 10.406], [1.691, 4.39, 10.16], [1.579, 11.104, 10.438], [1.554, 17.875, 10.428], [4.198, 2.709, 11.196], [4.202, 9.386, 11.355], [4.251, 16.24, 11.414], [3.768, 6.147, 11.226], [3.686, 12.76, 11.397], [3.761, 19.618, 11.432], [0.116, 4.709, 11.735], [-0.056, 11.266, 12.362], [-0.113, 18.192, 12.752], [2.666, 1.472, 12.469], [2.741, 7.882, 12.375], [2.628, 14.747, 12.272], [-0.112, 1.028, 12.576], [0.067, 7.126, 12.696], [-0.077, 14.202, 12.545], [3.562, 3.91, 13.016], [2.64, 10.722, 12.603], [2.663, 17.672, 12.505], [1.145, 3.203, 13.029], [0.937, 9.16, 13.131], [1.05, 16.205, 13.196], [1.926, 5.635, 12.909], [1.579, 12.717, 13.178], [1.591, 19.767, 13.16], [3.825, 14.39, 14.743], [3.904, 10.432, 14.816], [3.833, 6.404, 14.837], [3.84, 2.23, 14.811], [3.803, 18.392, 14.843], [1.193, 14.41, 15.12], [1.226, 10.497, 15.165], [1.137, 6.438, 15.137], [1.182, 2.18, 15.206], [1.173, 18.326, 15.137], [2.532, 16.369, 15.066], [2.579, 12.398, 15.17], [2.519, 8.476, 15.008], [2.457, 4.396, 15.035], [2.547, 0.24, 15.133], [5.122, 16.386, 15.119], [5.192, 12.456, 15.022], [5.163, 8.421, 15.077], [5.155, 4.293, 14.967], [5.178, 0.168, 15.04], [3.828, 16.412, 17.097], [3.872, 12.394, 17.096], [3.828, 8.363, 17.051], [3.833, 4.32, 17.014], [3.857, 0.262, 17.076], [1.191, 16.404, 17.081], [1.193, 12.403, 17.088], [1.194, 8.373, 17.06], [1.171, 4.316, 17.054], [1.188, 0.253, 17.08], [2.546, 14.4, 17.077], [2.548, 10.386, 17.1], [2.521, 6.343, 17.069], [2.542, 2.295, 17.088], [2.534, 18.42, 17.085], [5.145, 14.409, 17.077], [5.15, 10.378, 17.078], [5.134, 6.344, 17.084], [5.134, 2.288, 17.09], [5.143, 18.416, 17.092], [3.84, 14.401, 19.091], [3.84, 10.366, 19.091], [3.84, 6.332, 19.091], [3.84, 2.297, 19.091], [3.84, 18.436, 19.091], [1.19, 14.401, 19.091], [1.19, 10.366, 19.091], [1.19, 6.332, 19.091], [1.19, 2.297, 19.091], [1.19, 18.436, 19.091], [2.515, 16.418, 19.091], [2.515, 12.384, 19.091], [2.515, 8.349, 19.091], [2.515, 4.314, 19.091], [2.515, 0.28, 19.091], [5.165, 16.418, 19.091], [5.165, 12.384, 19.091], [5.165, 8.349, 19.091], [5.165, 4.314, 19.091], [5.165, 0.28, 19.091], [3.84, 16.418, 21.084], [3.84, 12.384, 21.084], [3.84, 8.349, 21.084], [3.84, 4.314, 21.084], [3.84, 0.28, 21.084], [1.19, 16.418, 21.084], [1.19, 12.384, 21.084], [1.19, 8.349, 21.084], [1.19, 4.314, 21.084], [1.19, 0.28, 21.084], [2.515, 14.401, 21.084], [2.515, 10.366, 21.084], [2.515, 6.332, 21.084], [2.515, 2.297, 21.084], [2.515, 18.436, 21.084], [5.165, 14.401, 21.084], [5.165, 10.366, 21.084], [5.165, 6.332, 21.084], [5.165, 2.297, 21.084], [5.165, 18.436, 21.084]]}, "structure_relaxed_by_DFT": {"cell_angstrom": [[5.301, 0.0, 0.0], [0.0, 20.173, 0.0], [0.0, 0.0, 26.584]], "elements": ["Ge", "Ge", "Ge", "Ge", "Ge", "Ge", "Ni", "Ni", "Ni", "Ni", "Ni", "Ni", "Ni", "Ni", "Ni", "Ni", "Ni", "Ni", "Ge", "Ge", "Ge", "Ge", "Ge", "Ge", "Ge", "Ge", "Ge", "Ge", "Ge", "Ge", "Ni", "Ni", "Ni", "Ni", "Ni", "Ni", "Ni", "Ni", "Ni", "Ni", "Ni", "Ni", "Ge", "Ge", "Ge", "Ge", "Ge", "Ge", "Ge", "Ge", "Ge", "Ge", "Ge", "Ge", "Ni", "Ni", "Ni", "Ni", "Ni", "Ni", "Ni", "Ni", "Ni", "Ni", "Ni", "Ni", "Ge", "Ge", "Ge", "Ge", "Ge", "Ge", "Al", "Al", "Al", "Al", "Al", "Al", "Al", "Al", "Al", "Al", "Co", "Co", "Co", "Co", "Co", "Co", "Co", "Co", "Co", "Co", "Al", "Al", "Al", "Al", "Al", "Al", "Al", "Al", "Al", "Al", "Co", "Co", "Co", "Co", "Co", "Co", "Co", "Co", "Co", "Co", "Al", "Al", "Al", "Al", "Al", "Al", "Al", "Al", "Al", "Al", "Co", "Co", "Co", "Co", "Co", "Co", "Co", "Co", "Co", "Co", "Al", "Al", "Al", "Al", "Al", "Al", "Al", "Al", "Al", "Al", "Co", "Co", "Co", "Co", "Co", "Co", "Co", "Co", "Co", "Co"], "positions_angstrom": [[4.358, 6.198, 5.501], [4.358, 12.922, 5.501], [4.358, 19.646, 5.501], [3.594, 2.836, 5.5], [3.594, 9.56, 5.5], [3.594, 16.284, 5.5], [5.272, 1.479, 6.398], [5.272, 8.204, 6.398], [5.272, 14.928, 6.398], [2.68, 4.841, 6.398], [2.68, 11.566, 6.398], [2.68, 18.29, 6.398], [5.226, 4.187, 6.594], [5.226, 10.911, 6.594], [5.226, 17.635, 6.594], [2.724, 0.824, 6.593], [2.724, 7.549, 6.593], [2.724, 14.273, 6.593], [1.0, 6.178, 7.316], [1.0, 12.902, 7.316], [1.0, 19.626, 7.316], [1.65, 2.815, 7.316], [1.65, 9.54, 7.316], [1.65, 16.264, 7.316], [4.265, 1.02, 8.42], [4.265, 7.744, 8.42], [4.265, 14.469, 8.42], [3.685, 4.382, 8.421], [3.685, 11.106, 8.421], [3.685, 17.831, 8.421], [0.029, 2.991, 9.187], [0.029, 9.715, 9.187], [0.029, 16.44, 9.187], [2.622, 6.353, 9.187], [2.622, 13.078, 9.187], [2.622, 19.802, 9.187], [5.303, 5.825, 9.426], [5.283, 12.519, 9.527], [5.285, 19.272, 9.486], [2.634, 2.392, 9.413], [2.652, 9.15, 9.515], [2.661, 15.907, 9.54], [1.071, 1.025, 10.45], [1.039, 7.752, 10.429], [1.029, 14.482, 10.379], [1.69, 4.389, 10.168], [1.58, 11.096, 10.435], [1.568, 17.862, 10.402], [4.184, 2.652, 11.18], [4.231, 9.361, 11.364], [4.28, 16.219, 11.394], [3.72, 6.077, 11.239], [3.685, 12.732, 11.388], [3.74, 19.587, 11.423], [0.08, 4.671, 11.718], [-0.055, 11.254, 12.392], [-0.096, 18.164, 12.687], [2.663, 1.447, 12.5], [2.728, 7.872, 12.338], [2.636, 14.738, 12.226], [-0.092, 0.968, 12.534], [0.034, 7.147, 12.599], [-0.076, 14.167, 12.519], [3.475, 3.882, 12.947], [2.634, 10.7, 12.589], [2.673, 17.614, 12.482], [1.088, 3.161, 13.006], [0.947, 9.139, 13.13], [1.056, 16.168, 13.182], [1.857, 5.629, 12.908], [1.591, 12.715, 13.161], [1.613, 19.716, 13.144], [3.823, 14.376, 14.73], [3.898, 10.415, 14.804], [3.832, 6.388, 14.819], [3.843, 2.222, 14.79], [3.806, 18.385, 14.808], [1.192, 14.396, 15.112], [1.224, 10.484, 15.149], [1.137, 6.43, 15.131], [1.19, 2.154, 15.184], [1.174, 18.312, 15.129], [2.537, 16.358, 15.038], [2.578, 12.383, 15.137], [2.518, 8.447, 14.98], [2.457, 4.38, 15.014], [2.547, 0.224, 15.105], [5.122, 16.379, 15.085], [5.19, 12.441, 14.988], [5.158, 8.401, 15.049], [5.162, 4.269, 14.929], [5.18, 0.156, 15.005], [3.828, 16.409, 17.066], [3.872, 12.387, 17.063], [3.827, 8.357, 17.023], [3.835, 4.318, 16.989], [3.857, 0.261, 17.044], [1.192, 16.4, 17.06], [1.193, 12.396, 17.065], [1.194, 8.369, 17.039], [1.17, 4.312, 17.029], [1.188, 0.248, 17.059], [2.543, 14.393, 17.048], [2.546, 10.378, 17.071], [2.518, 6.337, 17.042], [2.542, 2.295, 17.055], [2.535, 18.421, 17.055], [5.143, 14.403, 17.043], [5.15, 10.371, 17.048], [5.13, 6.338, 17.054], [5.135, 2.287, 17.054], [5.142, 18.413, 17.062], [3.84, 14.4, 19.073], [3.84, 10.366, 19.073], [3.84, 6.331, 19.073], [3.84, 2.296, 19.073], [3.84, 18.435, 19.073], [1.189, 14.4, 19.073], [1.189, 10.366, 19.073], [1.189, 6.331, 19.073], [1.189, 2.296, 19.073], [1.189, 18.435, 19.073], [2.514, 16.418, 19.073], [2.514, 12.383, 19.073], [2.514, 8.348, 19.073], [2.514, 4.314, 19.073], [2.514, 0.279, 19.073], [5.165, 16.418, 19.073], [5.165, 12.383, 19.073], [5.165, 8.348, 19.073], [5.165, 4.314, 19.073], [5.165, 0.279, 19.073], [3.84, 16.418, 21.065], [3.84, 12.383, 21.065], [3.84, 8.348, 21.065], [3.84, 4.314, 21.065], [3.84, 0.279, 21.065], [1.189, 16.418, 21.065], [1.189, 12.383, 21.065], [1.189, 8.348, 21.065], [1.189, 4.314, 21.065], [1.189, 0.279, 21.065], [2.514, 14.4, 21.065], [2.514, 10.366, 21.065], [2.514, 6.331, 21.065], [2.514, 2.296, 21.065], [2.514, 18.435, 21.065], [5.165, 14.4, 21.065], [5.165, 10.366, 21.065], [5.165, 6.331, 21.065], [5.165, 2.296, 21.065], [5.165, 18.435, 21.065]]}, "run_times": ["search of a film's placings with PET-MAD (152 atoms): 136 s on 16 vCPUs (AMD EPYC).", "r²SCAN+rVV10 relaxation of a slab, 5 runs (72 to 152 atoms): 152 to 2,561 s each on 16 vCPUs (Intel Xeon)."]}